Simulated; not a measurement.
{"material": "amorphous Al₀.₇Ti₀.₃O₁.₆₅ on monolayer WSe₂", "family": "amorphous insulators on monolayer channels", "design": {"channel": "WSe2", "host": "Al", "guest": "Ti", "share": 0.3, "nitrogen": 0}, "what": "one cell of amorphous Al₀.₇Ti₀.₃O₁.₆₅", "formula": "Al30Ti13O71", "method": "Quenched from the melt with the learned potential PET-MAD, which also gave the vibrations, and relaxed with its cell in r²SCAN (our DFT code). The gap with vibrations is from one snapshot, so its difference from the gap at rest is noisy. A gap is at Γ. It passes over one filled level for every 20 anions, and up to as many empty ones that are spread over fewer than ten atoms. The optical permittivity is from r²SCAN in VASP.", "check_against_measurements": {"summary": "This method failed its check, against 20 barriers for holes by photoemission on MoS₂ and WS₂ of one or more layers. A change of insulator was 1.31 eV off (root mean square), where 0.5 was allowed and predicting no change gives 1.28. The values were 1.0 eV off, and the worst, one each of TiO₂ and ZnO, 2.5 eV. Three changes of channel on silica were 0.95 eV off, against 0.57. Six conduction edges by internal photoemission were from 0.4 eV too low to 1.4 eV too high. These figures are from before hydrogen was tethered to the anions in the melt. The channel's gap, which the barrier for electrons subtracts, is unchecked, as are the density, the permittivity and the bonds.", "properties": {}}, "caveats": ["By our own rule, a cell is partly crystallised if its cations' strongest Bragg peak is over half a perfect crystal's. Glassy ones have 0.15 to 0.4 of it, and some lie between.", "The hybrid's gaps of these glasses can miss those of real films by about 2 eV either way. Silica's is 9.9 eV against a measured 8.9 (Afanas'ev and Stesmans, 2000)."], "quench_ps": 15.0, "partly_crystallised": false, "density_g_cm3": 3.197, "optical_permittivity_zz": 3.33, "gap_ev": {"r2scan": 3.371, "hse06": 4.678, "dielectric_dependent_pbe0": 5.969, "dielectric_dependent_pbe0_with_vibrations": 5.902}, "cations": {"Al": {"anions_around": 4.5, "median_bond_angstrom": 1.803}, "Ti": {"anions_around": 5.385, "median_bond_angstrom": 1.963}}, "largest_force_left_ev_angstrom": 0.045, "structure_from_learned_potential": {"lattice_angstrom": [[11.033, 0.0, 0.0], [0.0, 11.033, 0.0], [0.0, 0.0, 11.033]], "sites_fractional": [["Ti", 0.4738, 0.3118, 0.9773], ["Al", 0.755, 0.8446, 0.9853], ["Al", 0.0137, 0.3354, 0.0022], ["Al", 0.0272, 0.6179, 0.3339], ["Al", 0.9216, 0.9442, 0.1557], ["O", 0.7241, 0.1025, 0.3757], ["O", 0.4804, 0.4818, 0.3073], ["O", 0.6725, 0.5116, 0.8969], ["Al", 0.5695, 0.4975, 0.7704], ["O", 0.3291, 0.0235, 0.013], ["O", 0.2917, 0.7493, 0.6381], ["O", 0.3457, 0.8819, 0.4399], ["Al", 0.806, 0.1633, 0.7226], ["O", 0.8958, 0.4623, 0.5894], ["O", 0.4557, 0.0959, 0.5651], ["O", 0.413, 0.2395, 0.1296], ["O", 0.5316, 0.6984, 0.5124], ["O", 0.6656, 0.6324, 0.3379], ["O", 0.1168, 0.2886, 0.5513], ["Al", 0.188, 0.9528, 0.0525], ["O", 0.0698, 0.8871, 0.5734], ["Al", 0.6463, 0.4559, 0.2989], ["Al", 0.7759, 0.7308, 0.2504], ["Al", 0.8422, 0.0802, 0.4769], ["O", 0.8864, 0.851, 0.2832], ["O", 0.0932, 0.5589, 0.6031], ["Ti", 0.2224, 0.9037, 0.5753], ["O", 0.7802, 0.0248, 0.1444], ["O", 0.911, 0.6082, 0.9796], ["Al", 0.1156, 0.3758, 0.2632], ["O", 0.5559, 0.0461, 0.1409], ["Ti", 0.4891, 0.2057, 0.6781], ["Al", 0.5432, 0.7427, 0.3564], ["O", 0.7204, 0.7302, 0.0929], ["O", 0.7759, 0.3156, 0.7614], ["O", 0.1089, 0.2201, 0.2763], ["O", 0.4214, 0.8821, 0.7983], ["Ti", 0.1207, 0.0709, 0.3191], ["O", 0.1038, 0.4211, 0.9004], ["Ti", 0.327, 0.551, 0.348], ["O", 0.4063, 0.7064, 0.2702], ["Al", 0.0445, 0.0983, 0.8623], ["O", 0.9042, 0.6183, 0.2303], ["Al", 0.4236, 0.3285, 0.2657], ["Al", 0.0412, 0.4189, 0.5348], ["O", 0.6562, 0.0995, 0.7233], ["O", 0.6164, 0.858, 0.6815], ["O", 0.8386, 0.9283, 0.5442], ["O", 0.1198, 0.8754, 0.3529], ["Al", 0.1886, 0.5609, 0.9144], ["Al", 0.9695, 0.8687, 0.4368], ["O", 0.6609, 0.97, 0.941], ["O", 0.942, 0.7298, 0.7148], ["O", 0.5183, 0.3508, 0.8079], ["O", 0.6481, 0.2388, 0.9839], ["O", 0.8359, 0.207, 0.5703], ["Al", 0.3555, 0.6935, 0.0978], ["Ti", 0.5743, 0.1918, 0.4202], ["O", 0.1869, 0.6573, 0.3119], ["O", 0.651, 0.4951, 0.6398], ["O", 0.258, 0.8217, 0.1223], ["O", 0.2528, 0.0213, 0.6902], ["O", 0.7748, 0.6846, 0.5751], ["O", 0.3191, 0.5383, 0.5048], ["O", 0.0733, 0.9971, 0.1579], ["Ti", 0.9581, 0.7315, 0.893], ["O", 0.6039, 0.2757, 0.566], ["O", 0.2171, 0.0742, 0.4769], ["Al", 0.7381, 0.357, 0.9084], ["Al", 0.6506, 0.0001, 0.2704], ["Al", 0.3134, 0.0042, 0.8439], ["O", 0.6481, 0.8439, 0.2938], ["O", 0.27, 0.5778, 0.045], ["O", 0.3293, 0.2685, 0.6697], ["O", 0.5959, 0.2967, 0.2889], ["O", 0.9744, 0.0423, 0.3956], ["O", 0.1158, 0.6986, 0.8846], ["Al", 0.2021, 0.1726, 0.6155], ["Ti", 0.26, 0.8264, 0.3003], ["Al", 0.3734, 0.0566, 0.4173], ["Ti", 0.793, 0.816, 0.67], ["O", 0.4021, 0.221, 0.3827], ["O", 0.4981, 0.6916, 0.0319], ["O", 0.7773, 0.7879, 0.8406], ["Ti", 0.2272, 0.338, 0.8012], ["O", 0.2983, 0.023, 0.2592], ["O", 0.7157, 0.4932, 0.1534], ["O", 0.0283, 0.1835, 0.992], ["O", 0.2662, 0.5125, 0.7736], ["O", 0.9059, 0.0685, 0.7933], ["O", 0.9688, 0.7026, 0.4541], ["Al", 0.7541, 0.3702, 0.5896], ["Al", 0.6643, 0.5877, 0.5078], ["Al", 0.243, 0.5927, 0.6359], ["Ti", 0.4661, 0.7613, 0.6726], ["O", 0.5212, 0.0326, 0.3619], ["O", 0.5003, 0.4506, 0.0449], ["O", 0.0277, 0.4225, 0.1398], ["O", 0.7204, 0.445, 0.4391], ["O", 0.9144, 0.8637, 0.0148], ["O", 0.3138, 0.2981, 0.9251], ["O", 0.1485, 0.9747, 0.8979], ["Al", 0.884, 0.5098, 0.1079], ["Al", 0.6726, 0.0939, 0.0451], ["O", 0.272, 0.409, 0.2723], ["O", 0.4503, 0.1035, 0.8225], ["Al", 0.9397, 0.6226, 0.5953], ["Ti", 0.6189, 0.5847, 0.04], ["Al", 0.4006, 0.0805, 0.143], ["Ti", 0.5714, 0.9795, 0.7967], ["O", 0.4873, 0.633, 0.7577], ["O", 0.0482, 0.4635, 0.3785], ["O", 0.1318, 0.1993, 0.7681], ["O", 0.8603, 0.3791, 0.0025]]}, "structure_after_r2scan": {"lattice_angstrom": [[11.038, -0.005, -0.0], [-0.005, 10.961, 0.046], [-0.0, 0.046, 11.025]], "sites_fractional": [["Ti", 0.4725, 0.313, 0.9776], ["Al", 0.7559, 0.8446, 0.9846], ["Al", 0.0135, 0.3345, 0.0031], ["Al", 0.0286, 0.6191, 0.3339], ["Al", 0.9219, 0.9461, 0.1552], ["O", 0.7269, 0.1063, 0.3737], ["O", 0.4814, 0.4831, 0.3074], ["O", 0.6713, 0.5126, 0.8962], ["Al", 0.5679, 0.4984, 0.7702], ["O", 0.3279, 0.0229, 0.012], ["O", 0.2897, 0.7489, 0.6344], ["O", 0.351, 0.8807, 0.4392], ["Al", 0.8041, 0.1625, 0.7238], ["O", 0.8955, 0.4604, 0.589], ["O", 0.4541, 0.0936, 0.5671], ["O", 0.4113, 0.2393, 0.1298], ["O", 0.5316, 0.697, 0.5115], ["O", 0.6664, 0.6326, 0.3374], ["O", 0.1121, 0.2833, 0.5497], ["Al", 0.1874, 0.9517, 0.0524], ["O", 0.0653, 0.8888, 0.5782], ["Al", 0.6475, 0.4574, 0.2981], ["Al", 0.7772, 0.7318, 0.2508], ["Al", 0.8429, 0.0816, 0.4765], ["O", 0.8889, 0.8516, 0.2835], ["O", 0.0932, 0.5561, 0.6035], ["Ti", 0.2182, 0.9035, 0.571], ["O", 0.7807, 0.0271, 0.1445], ["O", 0.9119, 0.6103, 0.9796], ["Al", 0.1171, 0.3768, 0.263], ["O", 0.5553, 0.0455, 0.1409], ["Ti", 0.4875, 0.2048, 0.6781], ["Al", 0.5444, 0.7443, 0.3566], ["O", 0.7207, 0.7311, 0.0937], ["O", 0.7744, 0.3152, 0.7627], ["O", 0.1135, 0.22, 0.2733], ["O", 0.4197, 0.8808, 0.7965], ["Ti", 0.1229, 0.0705, 0.3191], ["O", 0.1037, 0.4206, 0.9006], ["Ti", 0.3286, 0.5505, 0.3495], ["O", 0.4079, 0.7076, 0.2691], ["Al", 0.0425, 0.0975, 0.8631], ["O", 0.9055, 0.6192, 0.2306], ["Al", 0.4246, 0.3297, 0.2637], ["Al", 0.0402, 0.4165, 0.5348], ["O", 0.6538, 0.1004, 0.725], ["O", 0.6151, 0.8571, 0.681], ["O", 0.8365, 0.9286, 0.5433], ["O", 0.1246, 0.8766, 0.3626], ["Al", 0.1884, 0.561, 0.9137], ["Al", 0.9696, 0.8696, 0.4382], ["O", 0.6598, 0.9693, 0.9414], ["O", 0.9402, 0.7276, 0.7148], ["O", 0.5149, 0.352, 0.809], ["O", 0.6466, 0.2396, 0.9835], ["O", 0.8342, 0.207, 0.5715], ["Al", 0.3557, 0.6935, 0.0969], ["Ti", 0.5767, 0.195, 0.4188], ["O", 0.1886, 0.6582, 0.3125], ["O", 0.6504, 0.495, 0.6405], ["O", 0.2581, 0.8212, 0.1236], ["O", 0.2505, 0.0188, 0.6883], ["O", 0.7755, 0.6839, 0.5735], ["O", 0.3194, 0.5347, 0.5061], ["O", 0.0751, 0.9941, 0.1602], ["Ti", 0.9604, 0.7331, 0.8919], ["O", 0.6026, 0.2754, 0.5668], ["O", 0.2192, 0.0746, 0.4756], ["Al", 0.7381, 0.358, 0.9096], ["Al", 0.6522, 0.0027, 0.2704], ["Al", 0.311, 0.0022, 0.8423], ["O", 0.6503, 0.8455, 0.2946], ["O", 0.2702, 0.5774, 0.0441], ["O", 0.3271, 0.2689, 0.669], ["O", 0.5963, 0.298, 0.2849], ["O", 0.9754, 0.0437, 0.396], ["O", 0.118, 0.7007, 0.8822], ["Al", 0.2017, 0.1714, 0.6157], ["Ti", 0.2631, 0.8266, 0.3016], ["Al", 0.376, 0.0567, 0.4179], ["Ti", 0.792, 0.8148, 0.6701], ["O", 0.4049, 0.2227, 0.3831], ["O", 0.4979, 0.6933, 0.0298], ["O", 0.7767, 0.7885, 0.8403], ["Ti", 0.2277, 0.337, 0.8019], ["O", 0.301, 0.0223, 0.2601], ["O", 0.7172, 0.494, 0.1529], ["O", 0.0262, 0.1812, 0.9934], ["O", 0.2664, 0.5122, 0.7741], ["O", 0.9042, 0.0668, 0.7942], ["O", 0.971, 0.7029, 0.4547], ["Al", 0.7532, 0.3697, 0.5911], ["Al", 0.6641, 0.587, 0.5076], ["Al", 0.2427, 0.5916, 0.6355], ["Ti", 0.4644, 0.7622, 0.669], ["O", 0.5246, 0.035, 0.3641], ["O", 0.5016, 0.4509, 0.0482], ["O", 0.0284, 0.4226, 0.1396], ["O", 0.7189, 0.4431, 0.4395], ["O", 0.9146, 0.8657, 0.0148], ["O", 0.3119, 0.2969, 0.9282], ["O", 0.1469, 0.9734, 0.898], ["Al", 0.8847, 0.5106, 0.1081], ["Al", 0.6717, 0.0936, 0.0446], ["O", 0.2734, 0.4099, 0.271], ["O", 0.448, 0.1022, 0.8224], ["Al", 0.9396, 0.6209, 0.5951], ["Ti", 0.6192, 0.5864, 0.0397], ["Al", 0.4002, 0.0798, 0.1411], ["Ti", 0.5697, 0.9776, 0.797], ["O", 0.4836, 0.6329, 0.7558], ["O", 0.0489, 0.4632, 0.3783], ["O", 0.1317, 0.1981, 0.7693], ["O", 0.8608, 0.3801, 0.0023]]}, "run_times": ["r²SCAN and HSE06 on the channel in our DFT code, 2 runs (3 to 12 atoms): 24 to 45 s each on 16 vCPUs (AMD EPYC, Intel Xeon).", "melt, quench and vibrations of the glass with PET-MAD, 6 runs (114 atoms): 2,612 to 3,048 s each on 4 vCPUs (AMD EPYC).", "r²SCAN relaxation of the glass in our DFT code, 6 runs (114 atoms): 104 to 600 s each on 16 vCPUs (AMD EPYC, Intel Xeon).", "levels of the glass in our DFT code, once with HSE06 and twice with dielectric-dependent PBE0, 6 runs (114 atoms): 201 to 953 s each on 16 vCPUs (AMD EPYC).", "melt and quench of the film with PET-MAD, 16 runs (150 atoms): 995 to 2,243 s each on 4 vCPUs (AMD EPYC, Intel Xeon).", "relaxation of the sheet on the film with PET-MAD and D3, 16 runs (186 atoms): 412 to 1,109 s each on 4 vCPUs (AMD EPYC).", "r²SCAN+rVV10 relaxation of the stack in our DFT code, 16 runs (186 atoms): 77 to 430 s each on 16 vCPUs (AMD EPYC, Intel Xeon)."]}